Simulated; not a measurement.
{"stack_from_the_bottom_up": "Mo(110) | Al3Ti(112)", "subject": "The electrical resistance and the adhesion of a clean, sharp join of two conductors, as at the floor of a via in a chip's wiring.", "series": ["Sharp joins with Mo(110) (what changes is the other conductor, and with it the match of the lattices)", "Sharp joins with Al3Ti(112) (what changes is the other conductor, and with it the match of the lattices)"], "method": {"structure": "Plane-wave PAW r²SCAN in our DFT code, at 0 K, with a smooth cutoff centred on 450 eV and no spin–orbit coupling. The slab has 120 atoms and 83 Å², with vacuum beyond it and a dipole correction. Its crystals share one plane lattice, at which each bulk was relaxed along the normal. Each lead's outer planes keep that bulk's spacing, and the upper ones move as one block. The rest was relaxed with 10 k-points in the plane and 0.2 eV of Gaussian smearing, without spin.", "search": "The learned potentials PET-MAD-XS and PET-MAD proposed forms, in 540 relaxations and short anneals. Those varied each crystal's translation and twin, and the number of each lead's atoms at its face (by whole formula units), which come from or go to its bulk. 2 of 2 independent searches ended within 0.01 J/m² of PET-MAD's lowest. r²SCAN relaxed 3 forms, and the lowest that kept both leads' crystals whole is given. The faces, their terminations and orientation, and the repeat were chosen, and not searched. The interfaces were kept sharp, so mixing and reaction weren't tried.", "resistance": "Landauer transmission at zero bias between two semi-infinite perfect crystals, from plane-wave PAW DFT in our DFT code, in r²SCAN, PBEsol and LAK (the meta-GGA of Lebeda, Aschebrock and Kümmel), all on one structure. The junction's potential comes from a slab of 240 atoms, with about 15 Å or more of each crystal, k-points that span 38 Å or more, a Gaussian smearing of 0.1 eV and no search for lower electronic states. Each crystal's potential comes from a bulk run of its own. The plane waves fade out smoothly around 450 eV in r²SCAN, 330 eV in PBEsol and 570 eV in LAK. The conductance per area, G, is averaged over the electrons' energies at 300 K, with the atoms at rest, and is summed over 56 inequivalent k-points in r²SCAN, on a fixed mesh of 18×6. With G₁ and G₂ the perfect crystals' ballistic conductances, the specific resistance is 1/G − (1/G₁ + 1/G₂)/2, a formula that takes the arriving electrons' directions to be randomised. 1 fΩ m² is 10⁻¹⁵ Ω m².", "adhesion": "The work of adhesion parts two materials. A bare lead is left with a perfect, pure face, for which any atoms come from or go to its bulk. Each half keeps the stack's plane lattice, and was shaken and relaxed by r²SCAN, with no search for reconstructions. The energies are single points with 22 k-points and 0.15 eV of smearing, extrapolated to none, each with a search for lower electronic states, which tries other magnetic orders in r²SCAN only. PBEsol and RPBE use r²SCAN's structures, scaled evenly to their own mean volume of the two leads."}, "checks_and_errors": {"resistance": "This method missed its lab check. On sharp joins of 27 pairs of elemental metals, the main method differed from the resistances measured in cold, mostly sputtered multilayers by a factor of 1.8 on average, with 16 too high, and several off by over threefold. A magnet counted by a quarter of the sum of its two spins' resistances. Without the 4 pairs that mix most in those samples the mean factor was 1.6. Where two pairs' measurements differ by over 75%, it ordered them rightly 83% of the time. Through a layer of h-BN it was many orders of magnitude under the one measurement, whose transferred sheet may not have been in clean contact. We found no usable measurement for a conducting liner, a residue or a compound's join. As a second code, SIESTA with TBtrans repeated 88 of our smaller junctions in PBEsol, on the same structures and by the same formula. Of those, 53 had a liner or residue, and 81 were drawn at random. It gave no result on 2 more. It hadn't finished 2 more. Our DFT code's whole resistance differed from SIESTA's by a median 1.9%, and by at most 17%.", "adhesion": "Works of adhesion missed our lab check, on 12 similar pairs, nearly all with Cu. Clean cells at 0 K differed from the measurements, most of which were made hot, by 99% of their size on average (10 too high).", "our_tests_of_these_stacks": "In 12 stacks, longer leads with refined k-points moved the resistance by under 4%, but by 9% through graphene. In eight, denser k-points moved the work by under 1%. Relaxing 4 Å more of each lead moved the work by up to 3%, and the resistance by up to 4% in six joins and by 5, 9 and 21% through three crystalline films. In 12 joins drawn at random, a search of twice the effort from another seed found a form over 0.01 J/m² lower once, by 0.02 J/m². Another orientation can change both values far more. ", "limits": "A real join is often rough, mixed or contaminated. A small repeat has no widely spaced misfit dislocations, and fixes the crystals' orientation and strain."}, "layers_in_r²SCAN": {"lower Mo": {"crystal": "bcc", "surface_cells": 12, "principal_strains_in_the_plane_percent": [-0.4, -0.8], "strain_along_the_normal_percent": 0.5}, "upper Al3Ti": {"crystal": "D022", "surface_cells": 3, "principal_strains_in_the_plane_percent": [0.8, 0.4], "strain_along_the_normal_percent": -0.2, "least_angle_between_its_closest_rows_and_those_of_the_crystal_below_deg": 0}, "atoms_added_to_the_lower_and_the_upper_lead's_perfect_face": [0, 0]}, "resistance": {"by_method": {"r²SCAN": {"specific_resistance_fOhm_m2": 1.73, "conductance_per_fOhm_m2": 0.32, "perfect_crystal's_ballistic_conductance_per_fOhm_m2": {"lower Mo": 1.17, "upper Al3Ti": 0.517}, "percent_of_channels_reflected": {"lower Mo": 72.7, "upper Al3Ti": 38.1}, "percent_that_must_reflect_for_want_of_a_channel_at_the_same_wavevector_of_this_cell": {"lower Mo": 56.0, "upper Al3Ti": 0.0}, "change_in_the_resistance_on_every_other_k_point_percent": 0.9}, "PBEsol": {"specific_resistance_fOhm_m2": 1.7, "conductance_per_fOhm_m2": 0.3247, "perfect_crystal's_ballistic_conductance_per_fOhm_m2": {"lower Mo": 1.22, "upper Al3Ti": 0.515}, "percent_of_channels_reflected": {"lower Mo": 73.3, "upper Al3Ti": 36.9}, "percent_that_must_reflect_for_want_of_a_channel_at_the_same_wavevector_of_this_cell": {"lower Mo": 58.0, "upper Al3Ti": 0.0}, "change_in_the_resistance_on_every_other_k_point_percent": 0.0}, "LAK": {"specific_resistance_fOhm_m2": 1.77, "conductance_per_fOhm_m2": 0.3147, "perfect_crystal's_ballistic_conductance_per_fOhm_m2": {"lower Mo": 1.12, "upper Al3Ti": 0.519}, "percent_of_channels_reflected": {"lower Mo": 71.8, "upper Al3Ti": 39.3}, "percent_that_must_reflect_for_want_of_a_channel_at_the_same_wavevector_of_this_cell": {"lower Mo": 54.0, "upper Al3Ti": 1.0}, "change_in_the_resistance_on_every_other_k_point_percent": 1.6}}, "range_across_methods_as_percent_of_their_mean": 4.0, "what_it_adds_to_a_via_of_10_by_10_nm_in_r²SCAN_ohm": 17.3, "specific_resistance_if_the_join_scattered_every_electron_at_random_from_r²SCAN's_leads_fOhm_m2": 1.39}, "adhesion": {"lower Mo | upper Al3Ti": {"work_of_adhesion_J_m2": {"r²SCAN": 4.19, "PBEsol": 4.36, "RPBE": 3.61}, "work_functions_of_the_parted_faces_in_r²SCAN_eV": {"lower half": 4.56, "upper half": 4.1}}}, "with_copper_for_comparison": {"Cu(111) | Mo(110)": {"specific_resistance_fOhm_m2": {"r²SCAN": 1.46, "PBEsol": 1.39, "LAK": 1.53}, "work_of_adhesion_J_m2": {"r²SCAN": 3.58, "PBEsol": 3.82, "RPBE": 2.85}}, "Cu(111) | Al3Ti(112)": {"specific_resistance_fOhm_m2": {"r²SCAN": 1.34, "PBEsol": 1.35, "LAK": 1.33}, "work_of_adhesion_J_m2": {"r²SCAN": 2.78, "PBEsol": 2.97, "RPBE": 2.19}}}, "bonds_and_charges_in_r²SCAN": {"lower Mo | upper Al3Ti": {"spacing_of_the_two_first_layers_A": 2.25, "their_ranges_of_heights_A": [0.13, 0.25], "pairs_of_the_two_materials": {"Mo-Al": {"shortest_A": 2.65, "within_3.19_A": {"per_nm2": 33.7, "mean_A": 2.83}}, "Mo-Ti": {"shortest_A": 2.66, "within_3.48_A": {"per_nm2": 13.2, "mean_A": 2.95}}}, "atoms_at_the_interface": {"lower Mo": {"Mo": {"atoms": 12, "mean_bader_charge_e": -0.36, "mean_hirshfeld_moment_muB": 0.0}}, "upper Al3Ti": {"Ti": {"atoms": 3, "mean_bader_charge_e": 0.99, "mean_hirshfeld_moment_muB": 0.0}, "Al": {"atoms": 9, "mean_bader_charge_e": 0.12, "mean_hirshfeld_moment_muB": 0.0}}}}, "the leads' deeper relaxed planes": {"lower Mo": {"Mo": {"atoms": 24, "mean_bader_charge_e": 0.01, "mean_hirshfeld_moment_muB": 0.0}}, "upper Al3Ti": {"Ti": {"atoms": 6, "mean_bader_charge_e": 0.89, "mean_hirshfeld_moment_muB": 0.0}, "Al": {"atoms": 18, "mean_bader_charge_e": -0.29, "mean_hirshfeld_moment_muB": 0.0}}}, "net_bader_charge_e_per_nm2": {"lower Mo": -4.9, "upper Al3Ti": 4.9}}, "notes": ["r²SCAN found moments of up to 0.7 μB in the stack and 0.7 μB in the upper half, counting the slab's far faces. The other methods' single points lost them, so those moments may be an artefact of r²SCAN."], "structure": {"about": "The relaxed slab. Its first 24 atoms and its next 24 are perfect crystal, which the lower and the upper lead continue.", "cell_A": [[5.4331, 0.0, 0.0], [0.0, 15.313, 0.0], [0.0, 0.0, 34.0]], "atoms_A": [["Mo", 3.622, 5.104, 8.74], ["Mo", 2.717, 7.656, 8.74], ["Mo", 1.811, 10.209, 8.74], ["Mo", 0.906, 12.761, 8.74], ["Mo", 0.0, 0.0, 8.74], ["Mo", 4.528, 2.552, 8.74], ["Mo", 0.906, 5.104, 8.74], ["Mo", 0.0, 7.656, 8.74], ["Mo", 4.528, 10.209, 8.74], ["Mo", 3.622, 12.761, 8.74], ["Mo", 2.717, 0.0, 8.74], ["Mo", 1.811, 2.552, 8.74], ["Mo", 4.528, 6.38, 6.5], ["Mo", 3.622, 8.933, 6.5], ["Mo", 2.717, 11.485, 6.5], ["Mo", 1.811, 14.037, 6.5], ["Mo", 0.906, 1.276, 6.5], ["Mo", 0.0, 3.828, 6.5], ["Mo", 1.811, 6.38, 6.5], ["Mo", 0.906, 8.933, 6.5], ["Mo", 0.0, 11.485, 6.5], ["Mo", 4.528, 14.037, 6.5], ["Mo", 3.622, 1.276, 6.5], ["Mo", 2.717, 3.828, 6.5], ["Ti", 4.099, 3.279, 24.564], ["Ti", 4.099, 8.383, 24.564], ["Ti", 4.099, 13.487, 24.564], ["Al", 1.383, 3.279, 24.564], ["Al", 1.383, 8.383, 24.564], ["Al", 1.383, 13.487, 24.564], ["Al", 2.739, 5.831, 24.564], ["Al", 2.739, 10.935, 24.564], ["Al", 2.739, 0.726, 24.564], ["Al", 0.026, 5.831, 24.564], ["Al", 0.026, 10.935, 24.564], ["Al", 0.026, 0.726, 24.564], ["Ti", 1.383, 1.822, 26.847], ["Ti", 1.383, 6.927, 26.847], ["Ti", 1.383, 12.031, 26.847], ["Al", 4.099, 1.822, 26.847], ["Al", 4.099, 6.927, 26.847], ["Al", 4.099, 12.031, 26.847], ["Al", 0.023, 4.374, 26.847], ["Al", 0.023, 9.479, 26.847], ["Al", 0.023, 14.583, 26.847], ["Al", 2.742, 4.374, 26.847], ["Al", 2.742, 9.479, 26.847], ["Al", 2.742, 14.583, 26.847], ["Mo", 0.907, 1.277, 15.448], ["Mo", 5.408, 3.8, 15.411], ["Mo", 4.517, 6.377, 15.495], ["Mo", 3.593, 8.947, 15.508], ["Mo", 2.732, 11.509, 15.38], ["Mo", 1.828, 14.03, 15.463], ["Mo", 3.603, 1.257, 15.397], ["Mo", 2.71, 3.802, 15.468], ["Mo", 1.755, 6.316, 15.457], ["Mo", 0.936, 8.986, 15.47], ["Mo", 0.006, 11.51, 15.409], ["Mo", 4.558, 14.051, 15.421], ["Mo", 1.802, 2.555, 13.206], ["Mo", 0.904, 5.104, 13.225], ["Mo", 5.416, 7.652, 13.252], ["Mo", 4.527, 10.208, 13.204], ["Mo", 3.627, 12.767, 13.192], ["Mo", 2.718, 0.0, 13.219], ["Mo", 4.524, 2.544, 13.21], ["Mo", 3.615, 5.107, 13.226], ["Mo", 2.712, 7.662, 13.234], ["Mo", 1.806, 10.198, 13.218], ["Mo", 0.913, 12.764, 13.199], ["Mo", 0.015, -0.003, 13.208], ["Mo", 2.714, 3.83, 10.984], ["Mo", 1.803, 6.385, 10.991], ["Mo", 0.909, 8.928, 10.984], ["Mo", 0.003, 11.48, 10.977], ["Mo", 4.531, 14.039, 10.98], ["Mo", 3.62, 1.277, 10.984], ["Mo", -0.001, 3.832, 10.983], ["Mo", 4.524, 6.382, 10.992], ["Mo", 3.623, 8.927, 10.989], ["Mo", 2.716, 11.483, 10.976], ["Mo", 1.811, 14.034, 10.969], ["Mo", 0.907, 1.278, 10.976], ["Ti", 1.452, 7.633, 17.767], ["Ti", 1.168, 12.677, 17.68], ["Ti", 1.579, 2.553, 17.683], ["Al", 4.156, 7.755, 17.834], ["Al", 3.888, 12.68, 17.584], ["Al", 4.294, 2.657, 17.605], ["Al", 2.529, 10.185, 17.706], ["Al", 0.012, 0.008, 17.642], ["Al", 0.292, 5.16, 17.688], ["Al", 5.253, 10.202, 17.722], ["Al", 2.728, 0.003, 17.653], ["Al", 2.981, 5.218, 17.722], ["Ti", 4.174, 6.199, 20.026], ["Ti", 4.045, 11.3, 20.001], ["Ti", 4.072, 1.098, 19.941], ["Al", 1.46, 6.176, 20.028], ["Al", 1.326, 11.295, 20.017], ["Al", 1.367, 1.074, 19.976], ["Al", 2.756, 8.754, 20.043], ["Al", 2.676, 13.839, 19.967], ["Al", 2.804, 3.652, 19.982], ["Al", 0.047, 8.751, 20.038], ["Al", 5.379, 13.855, 19.961], ["Al", 0.084, 3.654, 19.98], ["Ti", 1.406, 4.726, 22.273], ["Ti", 1.382, 9.841, 22.276], ["Ti", 1.361, 14.942, 22.255], ["Al", 4.123, 4.725, 22.281], ["Al", 4.096, 9.851, 22.292], ["Al", 4.08, 14.95, 22.258], ["Al", 0.047, 7.283, 22.296], ["Al", 0.007, 12.403, 22.281], ["Al", 0.026, 2.178, 22.267], ["Al", 2.764, 7.284, 22.303], ["Al", 2.72, 12.4, 22.277], ["Al", 2.736, 2.176, 22.267]]}, "run_times": ["r²SCAN relaxation of a bulk crystal, in our DFT code (1 atoms): 4 s on 8 vCPUs (AMD EPYC).", "r²SCAN relaxation of a bulk crystal, in our DFT code (4 atoms): 20 s on 16 vCPUs (Intel Xeon).", "r²SCAN relaxation of the bulk crystals on their common plane lattice, in our DFT code (4 atoms): 62 s on 16 vCPUs (AMD EPYC).", "search for the stack's forms with the learned potentials PET-MAD-XS and PET-MAD, 2 runs (120 atoms): 471 to 590 s each on 16 vCPUs (AMD EPYC).", "r²SCAN relaxation of the stack, in our DFT code, 3 runs (120 atoms): 312 to 1,185 s each on 16 vCPUs (AMD EPYC, Intel Xeon).", "r²SCAN single point, in our DFT code (120 atoms): 88 s on one H100.", "r²SCAN relaxation of one of the parted halves, in our DFT code, 3 runs (60 atoms): 37 to 210 s each on 16 vCPUs (AMD EPYC, Intel Xeon).", "r²SCAN single point, in our DFT code, 3 runs (60 atoms): 583 to 2,926 s each on 16 vCPUs (AMD EPYC, Intel Xeon).", "PBEsol relaxation of a bulk crystal, in our DFT code (1 atoms): 6 s on 8 vCPUs (AMD EPYC).", "PBEsol relaxation of a bulk crystal, in our DFT code (4 atoms): 31 s on 16 vCPUs (Intel Xeon).", "PBEsol single point, in our DFT code, 2 runs (60 atoms): 172 to 291 s each on 16 vCPUs (AMD EPYC).", "RPBE relaxation of a bulk crystal, in our DFT code (1 atoms): 6 s on 8 vCPUs (AMD EPYC).", "RPBE relaxation of a bulk crystal, in our DFT code (4 atoms): 55 s on 16 vCPUs (Intel Xeon).", "RPBE single point, in our DFT code, 2 runs (60 atoms): 368 to 1,269 s each on 16 vCPUs (AMD EPYC, Intel Xeon).", "PBEsol single point, in our DFT code (120 atoms): 371 s on 32 vCPUs (AMD EPYC).", "RPBE single point, in our DFT code (120 atoms): 453 s on 32 vCPUs (AMD EPYC).", "r²SCAN transmission in our DFT code (240 atoms): 96 s on one H100.", "PBEsol transmission in our DFT code (240 atoms): 79 s on one H100.", "LAK transmission in our DFT code (240 atoms): 138 s on one H100."]}